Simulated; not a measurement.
{"formula": "La3NiGaS7", "space_group": "P6_3", "property": "lattice thermal conductivity", "of": {"temperature_K": 600}, "method": {"name": "the phonons' Boltzmann equation with three-phonon, four-phonon and isotope scattering but none by spins, and wave-like tunnelling between branches, on forces from r²SCAN", "program": "The DFT code, phono3py 4.13 and FourPhonon 1.3, with our own scripts for the force constants", "known_error": "In our test of r²SCAN near 300 K on 7 crystals with such strongly damped phonons, it was typically a factor of 1.4 from the measured value, and mostly too low. None of those was a metal or a magnet, or held hydrogen."}, "notes": ["The crystal is taken as perfectly ordered, and any mixing of its elements on one kind of site, as in a solid solution, would usually lower the conductivity, and greatly if their masses differ widely.", "The conductivity is a mean over directions, for the perfect lattice as it is at 0 K, whether or not that survives to this temperature.", "The force constants were fitted to the forces in 58 randomly displaced supercells, with Born charges found by perturbation theory with PBEsol+U, on the crystal as relaxed in that, with a U of 6.2 eV on Ni.", "The forces are those of the antiferromagnetic state that was calculated, at 0 K. Heat that the spins carry is left out, and so is their scattering of phonons. That scattering would lower the lattice's part, above all where the spins are disordered. In our test at 300 K, MnF₂, MnO and MnTe, and NiO and Fe₂O₃ with a U, came out at 0.7 to 1.4 times their measured conductivities, but Cr₂O₃ at 3.4 times.", "The strongest bonds set the cubic forces' share, which says little of a loosely held atom.", "The carriers' medians are weighted by the heat that each mode carries, and that of the free path needn't be the product of the other two. These medians follow whichever modes still carry the heat, so more scattering can raise them.", "Branches are counted from the lowest at each wavevector.", "The phonons' mesh has 225 wavevectors, and a listed mode's share of the heat is that of all its equivalent wavevectors together. The modes nearest Γ also stand for the longer waves that the mesh misses, so their shares, and those of the lowest frequencies, depend on the mesh.", "Tunnelling between branches is in the conductivity, and is left out of the shares of the heat and of the medians.", "An element's sites are numbered in the order in which the structure lists them.", "The heat capacity and the diffusivity too are the vibrations' alone.", "Wavevectors q are in the reciprocal axes of the conventional cell.", "The remaining notes are on the crystal's structure and ground state.", "r²SCAN can choose the wrong magnetic order, or give one to a crystal that really has none."], "caution": "Some of these results are doubtful; see the notes after them.", "values": {"conductivity_W_per_m_K": 1.0, "conductivity_by_axis_W_per_m_K": {"a": 0.85, "b": 0.85, "c": 1.3}, "isotopically_pure_conductivity_W_per_m_K": 1.0, "conductivity_in_100_nm_grains_W_per_m_K": 0.83, "conductivity_by_axis_within_one_100_nm_grain_W_per_m_K": {"a": 0.71, "b": 0.71, "c": 1.1}, "frequency_below_which_heat_is_carried_in_100_nm_grains_cm-1": {"50%": 37, "90%": 101}, "percent_of_heat_by_the_lowest_three_branches_in_100_nm_grains": 72, "lattice_thermal_diffusivity_mm2_per_s": 0.56, "isochoric_heat_capacity_MJ_per_m3_K": 1.78, "heat_carriers": {"median_free_path_nm": 23, "median_speed_km_per_s": 2.4, "median_lifetime_ps": 7.2, "percent_of_heat_capacity_that_carries_half_the_heat": 0.39}, "frequency_below_which_heat_is_carried_cm-1": {"50%": 34, "90%": 81}, "percent_of_heat_by_frequency_cm-1": {"0 to 20": 10, "20 to 40": 52, "40 to 60": 19, "60 to 80": 9, "80 to 100": 3, "100 to 120": 2, "120 to 140": 2, "over 140": 4}, "percent_of_heat_by_branch": {"1": 28, "2": 25, "3": 25, "4": 2, "5": 3, "6": 2, "7 to 72": 15}, "modes_that_carry_the_most_heat": [{"branch": 3, "at": "q = (1/5, 0, 1/9)", "equivalent_wavevectors": 12, "frequency_cm-1": 44, "speed_km_per_s": 3.7, "lifetime_ps": 6.7, "percent_of_heat": 7.8}, {"branch": 3, "at": "q = (0, 0, 1/9)", "equivalent_wavevectors": 2, "frequency_cm-1": 24, "speed_km_per_s": 4.0, "lifetime_ps": 31, "percent_of_heat": 7.2}, {"branch": 3, "at": "q = (1/5, 0, 0)", "equivalent_wavevectors": 6, "frequency_cm-1": 34, "speed_km_per_s": 3.7, "lifetime_ps": 9.5, "percent_of_heat": 6.8}, {"branch": 2, "at": "q = (1/5, 0, 1/9)", "equivalent_wavevectors": 12, "frequency_cm-1": 26, "speed_km_per_s": 2.5, "lifetime_ps": 12, "percent_of_heat": 6.6}, {"branch": 1, "at": "q = (1/5, 0, 0)", "equivalent_wavevectors": 6, "frequency_cm-1": 20, "speed_km_per_s": 2.6, "lifetime_ps": 19, "percent_of_heat": 6.5}, {"branch": 2, "at": "q = (1/5, 0, 0)", "equivalent_wavevectors": 6, "frequency_cm-1": 21, "speed_km_per_s": 2.5, "lifetime_ps": 18, "percent_of_heat": 6.2}, {"branch": 1, "at": "q = (1/5, 0, 1/9)", "equivalent_wavevectors": 12, "frequency_cm-1": 20, "speed_km_per_s": 2.0, "lifetime_ps": 15, "percent_of_heat": 5.3}, {"branch": 1, "at": "q = (1/5, 0, 2/9)", "equivalent_wavevectors": 12, "frequency_cm-1": 31, "speed_km_per_s": 2.4, "lifetime_ps": 9.1, "percent_of_heat": 3.6}], "heat_capacity_weighted_anharmonic_linewidth_percent_of_frequency": 5.4, "cubic_forces_at_classical_thermal_displacements_percent_of_harmonic": 26, "four_phonon_percent_of_heat_carrying_phonons_scattering": 8, "tunnelling_percent_of_conductivity": 26}, "structure": {"cell": {"a": 10.135, "c": 6.134}, "sites": [["La", "6c", 0.146, 0.3736, 0], ["Ni", "2a", 0, 0, 0.3056], ["Ga", "2b", "1/3", "2/3", 0.4215], ["S", "2b", "1/3", "2/3", 0.7862], ["S", "6c", 0.0889, 0.2229, 0.5646], ["S", "6c", 0.0966, 0.5763, 0.2766]], "relaxed_in": "r²SCAN", "starting_structure": "a guess, made by putting other elements into a known structure and scaling its cell"}, "ground_state": {"method": "r²SCAN", "program": "dft", "energy_above_hull_meV_per_atom": 0, "magnetic_order": "antiferromagnetic"}, "notes_on_the_results": {"notes": ["The conductivity would be 7% higher without four-phonon scattering, and unchanged in the relaxation-time approximation.", "Our own correction for the longest sound waves, which phono3py's mesh samples poorly, gives 15% of the conductivity.", "The grains' walls are taken to scatter every phonon. The conductivity in grains includes 0.26 W/(m K) of tunnelling, which was calculated again with the walls' scattering added to the modes' widths. The values by axis within one grain include tunnelling.", "Tunnelling isn't calculated again for the mean values without four-phonon scattering and with one isotope of each element, but is held at 0.26 W/(m K).", "By the fitted force constants, the lowest optical mode at Γ is 49 cm⁻¹, moving the atoms mostly perpendicular to c, with 82% of its kinetic energy on La and 15% on S; and the lowest mode of the waves that double the cell, at M, is 39 cm⁻¹, moving the atoms mostly perpendicular to c, with 72% of its kinetic energy on La and 20% on S (12% on S3). Under 40 cm⁻¹ the fit can be off by tens of cm⁻¹, and can hide a weak instability. A mode can be low because its atoms are heavy, so these shares needn't show which atom is held most loosely.", "At 600 K its phonons are strongly damped. Heat then also shifts their frequencies, which is left out, and can change the value by a third or more.", "A separate calculation of its harmonic spectrum, by frozen waves, found no imaginary mode at its own wavevectors.", "The remaining notes are on the crystal's structure and ground state.", "Without a U, the gap in r²SCAN of a compound with moments on an open d shell can be several times too narrow."]}, "run_times": {"this_property": ["Drawing of randomly displaced supercells: 2 s on 4 vCPUs (AMD EPYC).", "r²SCAN single point, 62 runs (spin-polarised): from 23 s (72 atoms, 4 k-points) to 3.1 min (120 atoms, 12 k-points) on 16 vCPUs, summing to 57 min.", "PBEsol+U single point (24 atoms, 36 k-points, spin-polarised): 45 s on 4 vCPUs (AMD EPYC).", "PBEsol+U single point (24 atoms, 112 k-points, spin-polarised): 26 s on 16 vCPUs (AMD EPYC).", "PBEsol+U relaxation (24 atoms, 36 k-points, spin-polarised, 6 steps): 30 s on 16 vCPUs (AMD EPYC).", "PBEsol+U single point with band energies, 2 runs (24 atoms, 112 k-points, spin-polarised): 46 s (bands at 35 k-points) and 50 s (bands at 33 k-points) on 16 vCPUs (AMD EPYC).", "PBEsol+U DFPT permittivity and Born charges with their ground state (24 atoms, 45 k-points, further k-points of its own for the field's response, spin-polarised): 2.9 min on 16 vCPUs (AMD EPYC).", "phono3py and FourPhonon, phonon Boltzmann transport with three-phonon scattering and randomly sampled four-phonon processes, after a fit of force constants to given forces (24 atoms, 225 three-phonon q-points): 4.0 min on 16 vCPUs (AMD EPYC).", "Together these used 18 vCPU-hours."]}}